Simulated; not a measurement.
{"title": "HF turning OH into H₂O, on TiN(111), with a full layer of O in the places of the next N, and H on one O in three", "sort": "an anion's removal by an acid", "process": "chemical etching, by neutral molecules or atoms in a vacuum, with no ions, light or solvent", "equation": "*Ti + *OH + HF(g) → *Ti–F + H₂O(g)", "notation": "A star marks an atom that is bound to the rest of the solid, a dot a dangling bond, and (g) one molecule or atom in the gas.", "surface": "TiN(111), with a full layer of O in the places of the next N, and H on one O in three.", "molecules": ["HF, hydrogen fluoride"], "series": [{"series": "A molecule parts over two of the surface's atoms (the proton's relay: none; the surface: TiN(111), with a full layer of O in the places of the next N, and H on one O in three; the atoms to which its halves are drawn: Ti and OH)", "what_changes": "the etchant", "here": "HF"}, {"series": "A molecule parts over two of the surface's atoms (the etchant: HF; the proton's relay: none; the atoms to which its halves are drawn: a cation and OH)", "what_changes": "the surface and its site", "here": "TiN(111), with a full layer of O in the places of the next N, and H on one O in three; Ti and OH"}], "method": {"slab": "The slab was cut from the bulk crystal, with 7 atomic layers, of which 4 are Ti. The lowest 3 are held at the bulk's places. A held layer of O covers its back. For this record DFT relaxed all but the 48 held atoms of the slab's 112 (Ti₄₈N₃₆H₄O₂₄), in a periodic cell of 10.35 by 10.35 Å at 120° (0.93 nm²) that is 25 Å high.", "dft": "Plane-wave PAW DFT, with a cutoff of 570 eV (around which the plane waves fade out), a 3×3 mesh of k-points shifted from Γ by 0.5 and 0.5 of a step, Gaussian smearing of 0.2 eV and a dipole correction. Each gas is one molecule in a box, at the same cutoff. Structures were converged on r²SCAN+rVV10's own forces, to 0.03 eV/Å unless a doubt says otherwise, by our optimiser, in which a learned potential only chooses the next point. Each energy is then a single point with a search for lower electronic states, magnetic ones included. The values in rev-vdW-DF2 and RPBE are such single points on r²SCAN+rVV10's structures, and not those methods' own minima or saddles. RPBE has no dispersion term, so can put a state that dispersion binds, as it does a large adsorbed molecule, far too high.", "search": "Paths were searched with the potential PET-MAD (PET-MAD-S 1.6, learned from r²SCAN without spin), with D3(BJ) added. From 2 choices of reacting atoms it relaxed 128 poses with the bonds half made, tried to climb from 2 of them to saddles, and drove the bonds from 16 other starts, and found 16 paths, repeats included. The choices were of these sorts: over two bonded atoms; over two atoms that aren't bonded. 3 of the lowest paths were then tried in DFT. The record gives one that runs downhill from the gas if there is one, and otherwise the lowest, preferring those without side reactions. Each saddle has a negative curvature in DFT, and was followed down on both sides. A lower path, or another reaction altogether, may exist. Any barrier between the gas and the path's start wasn't searched for in DFT. Beside those counts, a second search from 22 new starts, with another learned potential, offered DFT one further path. The lowest product was also sought by a second search, from new starts.", "zero_point_terms": "They are harmonic, from the vibrations of 19 atoms at and around the reacting bonds, with all the others held.", "warnings": "The optimiser's points go through the program's interface for dynamics, which can warn of a trajectory's energy whenever the search jumps to an unrelated structure. A real change of electronic state at a given structure shows against its single point, and is then listed as a doubt."}, "known_errors": ["This sort of step hasn't been checked against measurements. Where 17 saddles from the same search were set against experiments, mostly for small molecules on silicon and metals, r²SCAN+rVV10's energy from the gas was off by 0.38 eV on average (70% of their mean size), and too low in 16. In a related check of 14 measured bonds of H, O, Cl and I atoms to metals, r²SCAN+rVV10 overbound by a mean 12% (28% in the four with a halogen), where RPBE erred by 5%.", "In a random 44 steps with a whole barrier, a harder search from another seed moved that by a mean 0.04 eV (3%), and lowered no highest saddle by over 0.05 eV, but in two it found only a barrier 0.3 or 0.5 eV (5 or 48%) higher. Of eight with a partial or stray path, it lowered one by 1.05 eV (75% of those barriers' mean). Of 11 with no barrier, it gave a saddle in one. ", "Energies are electronic ones, extrapolated to no smearing, with no zero-point, thermal or entropy terms and no spin–orbit coupling. They hold for this slab and coverage, and the slab's size wasn't varied for this case."], "doubts": ["The full, ordered layer is an idealised ending."], "reacting_bonds": {"mechanism_searched": "The molecule's F goes to Ti. Its H goes to OH, which leaves as H₂O.", "site_and_mechanism": "over two bonded atoms", "bonds_to_form": ["Ti73–F113", "O85–H114"], "bonds_to_break": ["F113–H114"], "bonds_free_to_break_or_stay": ["O85–Ti73", "O85–Ti76", "O85–Ti77"]}, "outcome": "One saddle was found on the path.", "values": [{"quantity": "barrier", "definition": "The energy of the saddle less that of intermediate 1.", "eV": {"r²SCAN+rVV10": 1.87, "rev-vdW-DF2": 1.91, "RPBE": 1.98}, "agreement": "The slab's 2 methods with dispersion span 0.04 eV, or 2% of r²SCAN+rVV10's value.", "zero_point_term_to_add_eV": {"r²SCAN+rVV10": 0.0}}, {"quantity": "saddle's energy from the gas", "definition": "The energy of the saddle less that of the reactants apart. It's negative where the saddle lies below the gas's level.", "eV": {"r²SCAN+rVV10": 1.19, "rev-vdW-DF2": 1.29, "RPBE": 1.64}, "agreement": "The slab's 2 methods with dispersion agree on the sign, and span 0.10 eV, or 8% of r²SCAN+rVV10's value. RPBE, without dispersion, has the same sign as r²SCAN+rVV10.", "zero_point_term_to_add_eV": {"r²SCAN+rVV10": 0.08}}, {"quantity": "reverse barrier", "definition": "The energy of the saddle less that of intermediate 2.", "eV": {"r²SCAN+rVV10": 1.95, "rev-vdW-DF2": 1.97, "RPBE": 2.13}, "agreement": "The slab's 2 methods with dispersion span 0.02 eV, or 1% of r²SCAN+rVV10's value.", "zero_point_term_to_add_eV": {"r²SCAN+rVV10": -0.03}}, {"quantity": "adsorption energy", "definition": "The energy of intermediate 1 less that of the reactants apart. It's negative where the gas binds, before it reacts. Only places near the reacting sites were searched.", "eV": {"r²SCAN+rVV10": -0.68, "rev-vdW-DF2": -0.62, "RPBE": -0.35}, "agreement": "The slab's 2 methods with dispersion agree on the sign, and span 0.06 eV, or 9% of r²SCAN+rVV10's value. RPBE, without dispersion, has the same sign as r²SCAN+rVV10.", "zero_point_term_to_add_eV": {"r²SCAN+rVV10": 0.08}}, {"quantity": "reaction energy", "definition": "The energy of the products apart less that of the reactants apart. It's negative where the step releases energy. The surface after was relaxed from this path's end, and may not be in its lowest form.", "eV": {"r²SCAN+rVV10": -0.11, "rev-vdW-DF2": -0.08, "RPBE": -0.23}, "agreement": "The slab's 2 methods with dispersion agree on the sign, and span 0.03 eV, or 27% of r²SCAN+rVV10's value. RPBE, without dispersion, has the same sign as r²SCAN+rVV10.", "zero_point_term_to_add_eV": {"r²SCAN+rVV10": 0.01}}, {"quantity": "reaction energy before anything leaves", "definition": "The energy of the path's end less that of the reactants apart.", "eV": {"r²SCAN+rVV10": -0.76, "rev-vdW-DF2": -0.67, "RPBE": -0.49}, "agreement": "The slab's 2 methods with dispersion agree on the sign, and span 0.09 eV, or 12% of r²SCAN+rVV10's value. RPBE, without dispersion, has the same sign as r²SCAN+rVV10.", "zero_point_term_to_add_eV": {"r²SCAN+rVV10": 0.11}}, {"quantity": "desorption energy of what leaves", "definition": "The energy of the products apart less that of the path's end. It includes the surface's relaxation afterwards, and no barrier to it was searched for.", "eV": {"r²SCAN+rVV10": 0.65, "rev-vdW-DF2": 0.6, "RPBE": 0.26}, "agreement": "The slab's 2 methods with dispersion agree on the sign, and span 0.05 eV, or 8% of r²SCAN+rVV10's value. RPBE, without dispersion, has the same sign as r²SCAN+rVV10.", "zero_point_term_to_add_eV": {"r²SCAN+rVV10": -0.1}}], "rate_constants": {"about": "log₁₀ of rates in s⁻¹ over one saddle at one site, by harmonic transition-state theory. Each takes its method's energies, and r²SCAN+rVV10's quantum vibrations of the atoms that the zero-point terms cover, with those under 50 cm⁻¹ raised to that. The spread is that of the methods with dispersion. It isn't the whole error, since tunnelling, other paths, anharmonic motion and the other atoms' entropy are left out. None is given where a barrier is too low for the theory, or from a molecule that the method binds by under 3kT. They haven't been checked against measurements, and aren't rates of growth or etching.", "tables": [{"of": "From the gas over the saddle. It's for a free site and an ideal gas at 1 Torr, and holds while adsorbed molecules mostly desorb again. None is given where they would mostly fill the site.", "rates": [{"celsius": 25, "log10_per_second": {"r²SCAN+rVV10": null, "rev-vdW-DF2": -19.9, "RPBE": -25.8}}, {"celsius": 250, "log10_per_second": {"r²SCAN+rVV10": -9.1, "rev-vdW-DF2": -10.1, "RPBE": -13.5}, "spread_in_decades": 1.0}, {"celsius": 600, "log10_per_second": {"r²SCAN+rVV10": -4.3, "rev-vdW-DF2": -4.9, "RPBE": -6.9}, "spread_in_decades": 0.6}]}, {"of": "From intermediate 1 over the saddle. The molecule can desorb instead, so this doesn't rank gases by how readily they react.", "rates": [{"celsius": 25, "log10_per_second": {"r²SCAN+rVV10": -19.0, "rev-vdW-DF2": -19.8, "RPBE": -20.9}, "spread_in_decades": 0.8}, {"celsius": 250, "log10_per_second": {"r²SCAN+rVV10": -5.4, "rev-vdW-DF2": -5.8, "RPBE": -6.5}, "spread_in_decades": 0.4}, {"celsius": 600, "log10_per_second": {"r²SCAN+rVV10": 1.9, "rev-vdW-DF2": 1.6, "RPBE": 1.2}, "spread_in_decades": 0.3}]}, {"of": "Backwards from intermediate 2 over the saddle. The molecule can desorb instead, so this doesn't rank gases by how readily they react.", "rates": [{"celsius": 25, "log10_per_second": {"r²SCAN+rVV10": -20.1, "rev-vdW-DF2": -20.5, "RPBE": -23.1}, "spread_in_decades": 0.4}, {"celsius": 250, "log10_per_second": {"r²SCAN+rVV10": -6.2, "rev-vdW-DF2": -6.4, "RPBE": -7.9}, "spread_in_decades": 0.2}, {"celsius": 600, "log10_per_second": {"r²SCAN+rVV10": 1.2, "rev-vdW-DF2": 1.0, "RPBE": null}, "spread_in_decades": 0.2}]}]}, "notes": ["Where two minima follow each other on the path, the saddle between them wasn't located. They can differ in conformation or in bonding.", "A separate search over sites and conformers found no product of this equation alone that lies more than 0.05 eV below this path's."], "states": {"about": "All of these are r²SCAN+rVV10's, unless a key names another method. An atom's number is its place in the cell, and a bonded neighbour is any atom within about 1.3 times the sum of the covalent radii, which at a saddle can be a mere contact. Energies count from the surface before the step, with any arriving gas far away. An imaginary wavenumber is from DFT's curvature along a direction that the optimiser's model gave, so its size is a lower limit. Stiff vibrations are the harmonic ones above 1300 cm⁻¹, of the atoms around the reacting bonds alone. Where a molecule has no bound empty level, its LUMO is a state of its box. A d band's centre is taken from 10 eV below the Fermi level to 5 eV above. The dipole is the whole cell's, and is positive where its positive end is on top.", "in_order": [{"state": "the surface before the step", "is": "a minimum", "lengths_Å": {"O85–Ti73": 2.13, "O85–Ti76": 2.13, "O85–Ti77": 2.13}, "stiff_vibrations_per_cm": [3808], "bonded_neighbours_Å": {"Ti73": "O99 1.97, O98 1.97, O85 2.13, N70 2.03, N72 2.12, N61 2.12", "Ti76": "O90 1.97, O100 1.97, O85 2.13, N63 2.03, N72 2.12, N64 2.12", "Ti77": "O87 1.97, O91 1.97, O85 2.13, N65 2.03, N61 2.12, N64 2.12", "O85": "H86 0.96, Ti73 2.13, Ti76 2.13, Ti77 2.13"}, "bader_charges_e": {"Ti73": 1.99, "Ti76": 1.99, "Ti77": 2.0, "O85": -1.31}, "work_function_eV": 3.53, "d_band_centres_from_the_fermi_level_eV": {"Ti73": 0.62, "Ti76": 0.62, "Ti77": 0.62}, "dipole_e_Å": 1.23}, {"state": "the arriving gas", "is": "a molecule of HF", "lengths_Å": {"F113–H114": 0.92}, "stiff_vibrations_per_cm": [4095], "bonded_neighbours_Å": {"F113": "H114 0.92", "H114": "F113 0.92"}, "bader_charges_e": {"F113": -0.72, "H114": 0.72}, "homo_lumo_gap_eV": {"r²SCAN+rVV10": 9.73}}, {"state": "the path's start", "is": "a minimum", "energy_eV": -0.68, "lengths_Å": {"Ti73–F113": 3.81, "O85–H114": 3.58, "F113–H114": 0.97, "O85–Ti73": 2.13, "O85–Ti76": 2.13, "O85–Ti77": 2.13}}, {"state": "intermediate 1", "is": "a minimum", "energy_eV": -0.68, "lengths_Å": {"Ti73–F113": 3.39, "O85–H114": 2.66, "F113–H114": 0.97, "O85–Ti73": 2.12, "O85–Ti76": 2.11, "O85–Ti77": 2.12}, "stiff_vibrations_per_cm": [3025, 3570], "bonded_neighbours_Å": {"Ti73": "O99 1.97, O98 2.02, O85 2.12, N70 2.03, N61 2.09, N72 2.11", "Ti76": "O90 1.96, O100 1.97, O85 2.11, N63 2.04, N64 2.12, N72 2.13", "Ti77": "O91 1.96, O87 1.96, O85 2.12, N65 2.05, N64 2.12, N61 2.13", "O85": "H86 0.98, Ti76 2.11, Ti77 2.12, Ti73 2.12", "F113": "H114 0.97", "H114": "F113 0.97"}, "bader_charges_e": {"Ti73": 1.97, "Ti76": 2.01, "Ti77": 2.01, "O85": -1.33, "F113": -0.78, "H114": 0.73}, "work_function_eV": 4.25, "dipole_e_Å": 0.86}, {"state": "the saddle", "is": "a saddle", "energy_eV": 1.19, "lengths_Å": {"Ti73–F113": 1.96, "O85–H114": 1.02, "F113–H114": 1.32, "O85–Ti73": 3.31, "O85–Ti76": 2.11, "O85–Ti77": 3.0}, "angles_deg": {"H114–F113–Ti73": 115, "O85–Ti73–F113": 42, "F113–H114–O85": 151, "Ti73–O85–H114": 52, "Ti76–O85–H114": 117, "Ti77–O85–H114": 81}, "imaginary_wavenumber_per_cm": 131, "stiff_vibrations_per_cm": [1456, 2705, 3839], "bonded_neighbours_Å": {"Ti73": "F113 1.96, O98 1.97, O99 2.00, N70 2.15, N61 2.17, N72 2.19", "Ti76": "O100 1.97, O90 2.01, O85 2.11, N63 2.12, N64 2.14, N72 2.18", "Ti77": "O87 1.96, O91 1.96, N65 2.02, N64 2.12, N61 2.13", "O85": "H86 0.96, H114 1.02, Ti76 2.11", "F113": "Ti73 1.96", "H114": "O85 1.02"}, "bader_charges_e": {"Ti73": 1.93, "Ti76": 1.9, "Ti77": 1.87, "O85": -1.27, "F113": -0.74, "H114": 0.69}, "work_function_eV": 3.81, "dipole_e_Å": 1.08}, {"state": "intermediate 2", "is": "a minimum", "energy_eV": -0.77, "lengths_Å": {"Ti73–F113": 2.14, "O85–H114": 0.97, "F113–H114": 3.72, "O85–Ti73": 5.87, "O85–Ti76": 3.8, "O85–Ti77": 5.9}, "stiff_vibrations_per_cm": [1669, 3647, 3740], "bonded_neighbours_Å": {"Ti73": "O99 1.95, O98 1.96, N70 2.01, N61 2.13, N72 2.13, F113 2.14", "Ti76": "O90 1.98, O100 1.98, N63 2.01, N64 2.11, N72 2.12, F113 2.13", "Ti77": "O87 1.95, O91 1.96, N65 2.01, N61 2.13, N64 2.13, F113 2.14", "O85": "H86 0.97, H114 0.97", "F113": "Ti76 2.13, Ti77 2.14, Ti73 2.14", "H114": "O85 0.97"}, "bader_charges_e": {"Ti73": 2.0, "Ti76": 1.98, "Ti77": 2.0, "O85": -1.17, "F113": -0.79, "H114": 0.61}, "work_function_eV": 4.3, "dipole_e_Å": 0.83, "other_bonds_since_the_reactants": "Ti76–F113 and Ti77–F113 formed"}, {"state": "the path's end", "is": "a minimum", "energy_eV": -0.76, "lengths_Å": {"Ti73–F113": 2.14, "O85–H114": 0.97, "F113–H114": 3.81, "O85–Ti73": 5.81, "O85–Ti76": 4.62, "O85–Ti77": 4.58}, "stiff_vibrations_per_cm": [1666, 3665, 3742], "bonded_neighbours_Å": {"Ti73": "O99 1.96, O98 1.96, N70 2.01, N61 2.13, N72 2.13, F113 2.14", "Ti76": "O100 1.96, O90 1.97, N63 2.01, N64 2.12, N72 2.13, F113 2.13", "Ti77": "O87 1.96, O91 1.97, N65 2.01, N64 2.13, N61 2.13, F113 2.13", "O85": "H114 0.97, H86 0.97", "F113": "Ti77 2.13, Ti76 2.13, Ti73 2.14", "H114": "O85 0.97"}, "bader_charges_e": {"Ti73": 2.0, "Ti76": 2.0, "Ti77": 2.0, "O85": -1.17, "F113": -0.79, "H114": 0.6}, "work_function_eV": 4.28, "dipole_e_Å": 0.84, "other_bonds_since_the_reactants": "Ti76–F113 and Ti77–F113 formed"}, {"state": "the surface after the step", "is": "a minimum", "lengths_Å": {"Ti73–F113": 2.13}, "bonded_neighbours_Å": {"Ti73": "O99 1.96, O98 1.96, N70 2.01, N61 2.13, N72 2.13, F113 2.13", "Ti76": "O90 1.96, O100 1.96, N63 2.01, N64 2.13, N72 2.13, F113 2.13", "Ti77": "O91 1.96, O87 1.96, N65 2.01, N64 2.13, N61 2.13, F113 2.13", "F113": "Ti77 2.13, Ti73 2.13, Ti76 2.13"}, "bader_charges_e": {"Ti73": 2.0, "Ti76": 2.0, "Ti77": 2.0, "F113": -0.79}, "work_function_eV": 3.97, "dipole_e_Å": 1.0, "other_bonds_since_the_reactants": "Ti76–F113 and Ti77–F113 formed"}, {"state": "the leaving gas", "is": "a molecule of H₂O", "lengths_Å": {"O85–H114": 0.96}, "stiff_vibrations_per_cm": [1642, 3810, 3912], "bonded_neighbours_Å": {"O85": "H114 0.96, H86 0.96", "H114": "O85 0.96"}, "bader_charges_e": {"O85": -1.14, "H114": 0.57}, "homo_lumo_gap_eV": {"r²SCAN+rVV10": 7.22}}]}, "structures": {"about": "Positions in Å of the reacting groups and the atoms that hold them, with the vacuum along +z. The minima and saddles are r²SCAN+rVV10's. The slab is periodic in its plane, so two bonded atoms may be printed a cell apart.", "the path's start": "N61 6.90 8.95 13.07; N63 9.49 4.47 13.07; N64 9.48 7.47 13.07; N65 9.49 10.46 13.07; N70 4.30 7.46 13.06; N72 6.91 5.98 13.06; Ti73 5.96 7.46 14.23; Ti76 8.66 5.90 14.25; Ti77 8.66 9.03 14.25; O85 7.76 7.46 15.38; H86 7.75 7.45 16.34; O87 7.76 10.45 15.27; O90 10.34 5.97 15.26; O91 10.34 8.96 15.26; O98 5.17 5.98 15.26; O99 5.16 8.95 15.30; O100 7.76 4.48 15.26; F113 4.10 8.27 17.46; H114 4.62 8.58 16.69", "the saddle": "N61 6.89 8.93 13.11; N63 9.48 4.49 13.07; N64 9.47 7.45 13.09; N65 9.48 10.44 13.06; N70 4.33 7.47 13.07; N72 6.91 6.01 13.13; Ti73 5.98 7.49 14.45; Ti76 8.68 5.95 14.40; Ti77 8.67 9.03 14.27; O85 8.64 6.83 16.31; H86 9.46 7.17 16.68; O87 7.76 10.46 15.26; O90 10.52 5.94 15.22; O91 10.36 8.95 15.27; O98 5.12 5.92 15.25; O99 5.05 9.10 15.20; O100 7.76 4.44 15.26; F113 6.57 7.76 16.30; H114 7.78 7.31 16.58", "the path's end": "N61 6.91 8.95 13.07; N63 9.49 4.47 13.07; N64 9.47 7.47 13.07; N65 9.49 10.46 13.07; N70 4.30 7.47 13.07; N72 6.91 5.99 13.07; Ti73 5.93 7.47 14.25; Ti76 8.68 5.88 14.24; Ti77 8.68 9.05 14.25; O85 11.49 7.52 17.53; H86 10.97 8.24 17.14; O87 7.76 10.45 15.26; O90 10.35 5.98 15.28; O91 10.35 8.95 15.28; O98 5.18 5.97 15.26; O99 5.18 8.96 15.26; O100 7.76 4.48 15.26; F113 7.77 7.47 15.35; H114 10.98 6.74 17.25"}, "run_times": ["search for the step's paths with the learned potential PET-MAD and D3(BJ) (114 atoms): 1,010 s on 16 vCPUs (AMD EPYC).", "starts for a second search with the learned potential PET-MAD and D3(BJ) (114 atoms): 158 s on 8 vCPUs (Intel Xeon).", "searches for saddles and their ends with a learned potential, and not DFT (114 atoms): 63 s on one shared H100.", "single points on a second search's paths with the learned potential PET-MAD and D3(BJ) (114 atoms): 52 s on 4 vCPUs (AMD EPYC).", "r²SCAN+rVV10 relaxation, with the learned potential PET-MAD choosing the steps, 6 runs (111 to 114 atoms): 130 to 362 s each on 16 vCPUs (AMD EPYC, Intel Xeon, Intel Xeon 6975P-C).", "r²SCAN+rVV10 single point, with a search for lower electronic states, 11 runs (111 to 114 atoms): 618 to 1,505 s each on 16 vCPUs (AMD EPYC, AMD EPYC 9755, Intel Xeon, Intel Xeon 6975P-C).", "r²SCAN+rVV10 relaxation of a molecule in the DFT code, with the learned potential PET-MAD choosing the steps, 2 runs (2 to 3 atoms): 11 to 51 s each on 8 vCPUs (AMD EPYC, Intel Xeon).", "r²SCAN+rVV10 single point of a molecule in the DFT code, with a search for lower electronic states, 2 runs (2 to 3 atoms): 17 to 54 s each on 8 vCPUs (AMD EPYC, Intel Xeon).", "r²SCAN+rVV10 search for saddles and their ends in the DFT code, with the learned potential PET-MAD choosing the steps (114 atoms): 19,275 s on 16 vCPUs (Intel Xeon).", "search for the lowest product with the learned potential PET-MAD and D3(BJ) (114 atoms): 161 s on 16 vCPUs (Intel Xeon).", "first guesses at the step's saddles with the learned potential PET-MAD and D3(BJ) (114 atoms): 131 s on 16 vCPUs (Intel Xeon).", "relaxations with a learned potential, and not DFT (111 atoms): 24 s on one shared H100.", "checks of the proposed structures with the learned potential PET-MAD and D3(BJ) (114 atoms): 30 s on 8 vCPUs (AMD EPYC).", "relaxations with the learned potential PET-MAD and D3(BJ) (111 atoms): 33 s on 8 vCPUs (AMD EPYC).", "rev-vdW-DF2 single point of a molecule in the DFT code, with a search for lower electronic states, 2 runs (2 to 3 atoms): 9 to 18 s each on 8 vCPUs (AMD EPYC, Intel Xeon).", "RPBE single point of a molecule in the DFT code, with a search for lower electronic states, 2 runs (2 to 3 atoms): 6 to 9 s each on 8 vCPUs (AMD EPYC, Intel Xeon).", "rev-vdW-DF2 single point, with a search for lower electronic states (112 atoms): 284 s on 16 vCPUs (AMD EPYC).", "RPBE single point, with a search for lower electronic states (112 atoms): 700 s on 16 vCPUs (Intel Xeon).", "rev-vdW-DF2 single points on 5 structures in the DFT code, with a search for lower electronic states (114 atoms): 1,612 s on 16 vCPUs (AMD EPYC).", "RPBE single points on 5 structures in the DFT code, with a search for lower electronic states (114 atoms): 1,648 s on 16 vCPUs (AMD EPYC).", "r²SCAN+rVV10 force constants by finite differences in the DFT code, 6 runs (111 to 114 atoms): 3,630 to 9,373 s each on 16 vCPUs (AMD EPYC, Intel Xeon).", "r²SCAN+rVV10 force constants by finite differences in the DFT code, 2 runs (2 to 3 atoms): 25 to 57 s each on 8 vCPUs (AMD EPYC, Intel Xeon)."]}